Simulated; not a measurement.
{"formula": "LaYCu2Ga2", "space_group": "P-3m1", "property": "relaxed structure and formation energy", "method": {"name": "r²SCAN", "program": "dft", "known_error": "On alloys and other crystals with few anions or none in our tests, it missed measured formation enthalpies by 0.05 eV per atom and volumes by 1.5% on average. Its competing phases and elements may have used any of our builds. Put on one zero, their energies agreed within 0.13 meV per atom in nine of ten, but about one magnetic run in fifty ended in another state."}, "notes": ["A learned potential took the relaxation's first steps, and DFT finished it. No distortion of lower symmetry was looked for, except any that an order of spins or orbitals brings, so the crystal may be unstable against one.", "The hull is built from a list of measured and predicted phases of these elements, in the same method. Most of those were relaxed by a learned potential and then loosely by DFT, which in a few left the potential's cell as it was.", "In our tests the cohesive energies of 22 transition metals missed by 0.4 eV per atom on average, and a compound carries its elements' errors in proportion.", "The states at the Fermi level are averaged over about 0.1 eV.", "The formation energy is relative to double hcp La, hcp Y (ferromagnetic in r²SCAN, unlike the real metal; the moments lower that metal by about 40 meV per Y atom), fcc Cu and α-Ga.", "Our list of phases has no other structure of this formula, so none was compared."], "structure": {"cell": {"a": 4.381, "c": 7.47}, "sites": [["La", "1a", 0, 0, 0], ["Y", "1b", 0, 0, 0.5], ["Cu", "2d", "1/3", "2/3", 0.2913], ["Ga", "2d", "1/3", "2/3", 0.7188]], "relaxed_in": "r²SCAN", "before_relaxation": {"source": "a calculated one from the Alexandria database", "space_group": "P-3m1", "cell": {"a": 4.427, "c": 7.414}, "sites": [["La", "1a", 0, 0, 0], ["Y", "1b", 0, 0, 0.5], ["Cu", "2d", "1/3", "2/3", 0.2885], ["Ga", "2d", "1/3", "2/3", 0.7218]]}}, "values": {"formation_energy_eV_per_atom": -0.529, "energy_above_hull_meV_per_atom": 15, "cohesive_energy_eV_per_atom": 4.12, "band_gap_eV": 0.0, "states_at_fermi_level_per_eV_per_atom": 0.59, "unenhanced_sommerfeld_coefficient_mJ_per_K2_per_mol_of_atoms": 1.4, "density_g_per_cm3": 6.61, "volume_Å3_per_atom": 20.69, "magnetic_order": "none", "dimensions_of_bonding": 3, "is_polar": false, "nearest_neighbours_Å": {"Cu–Ga": 2.53, "Y–Cu": 2.97, "La–Ga": 3.29}, "neighbours": {"La": "6 Ga at 3.29 Å, 6 Cu at 3.34 Å and 2 Y at 3.73 Å", "Y": "6 Cu at 2.97 Å, 6 Ga at 3.01 Å and 2 La at 3.73 Å", "Cu": "4 Ga (3 at 2.53 and 1 at 3.19 Å), 3 Y at 2.97 Å and 3 La at 3.34 Å", "Ga": "4 Cu (3 at 2.53 and 1 at 3.19 Å), 3 Y at 3.01 Å and 3 La at 3.29 Å"}, "lowest_mixture_of_other_formulas": [{"formula": "YCuGa", "space_group": "Pnma", "share_of_atoms": 0.5, "formation_energy_eV_per_atom": -0.58, "structure_is_from": "Alexandria"}, {"formula": "LaCu2", "space_group": "P6/mmm", "share_of_atoms": 0.25, "formation_energy_eV_per_atom": -0.195, "structure_is_from": "the Materials Project"}, {"formula": "LaGa2", "space_group": "P6/mmm", "share_of_atoms": 0.25, "formation_energy_eV_per_atom": -0.819, "structure_is_from": "the Materials Project"}], "energy_above_that_mixture_meV_per_atom": 15}, "notes_on_the_results": {"notes": ["No lower state came from starting with parallel or opposed spins."]}, "run_times": {"relaxation_and_ground_state": ["The learned potential PET-MAD, first guess at the structure, which DFT may not use (6 atoms): 12 s on 4 vCPUs (AMD EPYC).", "r²SCAN single point, 9 runs: from 6 s (6 atoms, 8×8×8 k-mesh, light settings) to 25 s (12 atoms, 192 k-points, spin-polarised, light settings) on 4 vCPUs (AMD EPYC), summing to 1.7 min.", "r²SCAN single point, 2 runs (12 atoms, spin-polarised, light settings): 13 s (160 k-points) and 19 s (256 k-points) on 16 vCPUs (AMD EPYC).", "r²SCAN relaxation (6 atoms, 375 k-points, 6 steps): 15 s on 4 vCPUs (AMD EPYC).", "r²SCAN single point with band energies (6 atoms, 450 k-points, bands at 237 k-points): 24 s on 4 vCPUs (AMD EPYC).", "Together these used 19 vCPU-minutes."]}}